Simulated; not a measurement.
{"formula": "Sc2Mo2C3", "space_group": "C2/m", "property": "orbital make-up of the electronic states", "method": {"name": "r²SCAN, with Löwdin's projections of the states", "program": "our DFT code", "known_error": "In our tests on 61 crystals, our DFT code and VASP agreed within 0.05 eV on a centre and 1 point on a share nine times in ten, but another choice of orbitals often changes a share by 10 to 60% of itself, and typically moves a centre by 0.1 eV, or by 0.3 for an early metal's d and 0.7 for a metal's p."}, "notes": ["Our DFT code projects the states on free atoms' orbitals, made orthogonal by Löwdin's method, and our own script averages over energy, so counts and shares are approximate.", "A shell's centre is the mean energy of the middle 80% of its filled states, over all its element's atoms, and its marks are the means around their 10% and 90% points. Its count includes its share of the bonds, so a formally empty shell has one too.", "Energies are from the Fermi level, and states are counted down to −17 eV. A shell may have gaps between its marks, so its centre is a mean and needn't be a level. Weight in a distant band can pull a mark far out, and the centre too.", "Densities of states are of both spins, and are converged to about 5%, except beside narrow peaks and in dips. Those at the Fermi level are averaged over about 0.1 eV, so beside a steep edge they take in its tail.", "The rest of the states lies in shells that aren't named, such as most elements' outer s, or in no orbital, as between the atoms. Most metals' empty p shells aren't projected on, so their neighbours' counts and shares take in part of that weight.", "The d shell of Sc is wide enough to take in part of the neighbours' states, so its weight in the filled states and at the Fermi level can be too high."], "caution": "The crystal's structure or ground state is in some doubt; see the notes after the results.", "structure": {"cell": {"a": 11.106, "b": 3.259, "c": 5.44, "beta": 111.77}, "sites": [["Sc", "4i", 0.3791, 0, 0.69], ["Mo", "4i", 0.1433, 0, 0.8551], ["C", "2a", 0, 0, 0], ["C", "4i", 0.271, 0, 0.2547]], "relaxed_in": "r²SCAN", "starting_structure": "a calculated one from the Alexandria database"}, "values": {"filled_shells": {"Sc 3d": {"electrons_per_atom": 1.8, "centre_eV": -2.66, "lower_mark_eV": null, "upper_mark_eV": -0.5}, "Mo 4d": {"electrons_per_atom": 5.0, "centre_eV": -3.48, "lower_mark_eV": null, "upper_mark_eV": -0.8}, "C 2p": {"electrons_per_atom": 3.3, "centre_eV": -3.85, "lower_mark_eV": -5.5, "upper_mark_eV": -1.7}}, "states_at_the_fermi_level_per_eV_per_atom": 0.26, "mean_states_per_eV_per_atom_in_ranges_from_the_fermi_level": {"−1.5 to 0 eV": 0.47, "−0.3 to 0 eV": 0.32, "0 to 0.3 eV": 0.29, "0 to 1.5 eV": 0.41}, "shares_at_the_fermi_level_percent": {"Mo 4d": 47, "Sc 3d": 29, "C 2p": 19, "the rest": 5}, "states_at_the_fermi_level_per_eV_per_atom_of_its_element": {"Sc 3d": 0.27, "Mo 4d": 0.43, "C 2p": 0.12}}, "ground_state": {"method": "r²SCAN", "program": "our DFT code", "energy_above_hull_meV_per_atom": 48, "magnetic_order": "none"}, "notes_on_the_results": {"notes": ["Part of Sc 3d lies far down, among the s bands, which pull its lower mark down to −8.2 eV, so that isn't given as a value.", "Part of Mo 4d lies far down, among the s bands, which pull its lower mark down to −8.1 eV, so that isn't given as a value.", "Within 1.5 eV of the Fermi level the density of states, per eV and atom and averaged over about 0.1 eV, is highest (0.66) at −1.10 eV. It stays above half of that from −1.93 to −0.48 eV, which reaches beyond those 1.5 eV. Within 1.5 eV of the Fermi level it is lowest (0.24) at +0.05 eV.", "The remaining notes are on the crystal's structure and ground state.", "The crystal lies 48 meV per atom above another structure of this formula, one from OQMD in space group C2/m too but with its atoms arranged differently."]}, "run_times": {"this_property": ["Our DFT code, r²SCAN single point with density of states (7 atoms, 847 k-points, 5,733-point k-mesh for the density of states): 20 s on 16 vCPUs (AMD EPYC)."]}}